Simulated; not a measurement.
{"formula": "Tl2SrVCl6", "space_group": "R-3", "property": "band gap", "method": {"name": "HSE06, without phonons or spin–orbit coupling, but for the values that name the coupling", "program": "dft", "known_error": "In our tests on 44 magnetic insulators of 3d metals, HSE06 missed the measured gap, mostly an edge of absorption, by 0.7 eV on average, and was usually too wide."}, "notes": ["Whether the gap is direct is judged in the zone of the magnetic cell, which is twice as large as the crystal's primitive cell and folds its bands.", "Excitations within a partly filled d shell can absorb light far below this gap.", "That is with the moments along c, and is only an estimate, since a magnet's band edges may be other states in the two methods.", "The remaining notes are on the crystal's structure and ground state.", "r²SCAN+U+rVV10 can choose the wrong magnetic order, or give one to a crystal that really has none."], "structure": {"cell": {"a": 7.509, "c": 17.165}, "sites": [["Tl", "6c", 0, 0, 0.2643], ["Sr", "3a", 0, 0, 0], ["V", "3b", 0, 0, 0.5], ["Cl", "18f", 0.0317, 0.4386, 0.2492]], "relaxed_in": "r²SCAN+U+rVV10 (U = 1 eV on V)", "starting_structure": "a calculated one from the Alexandria database"}, "values": {"band_gap_eV": 3.53, "gap_type": "direct", "least_direct_gap_eV": 3.53, "band_gap_with_spin_orbit_eV": 3.25, "sizes_of_the_largest_moments_within_atomic_spheres_μB": {"V": 2.49}}, "ground_state": {"method": "r²SCAN+U+rVV10", "program": "dft", "energy_above_hull_meV_per_atom": 46, "band_gap_eV": 2.77, "band_gap_with_spin_orbit_eV": 2.49, "magnetic_order": "antiferromagnetic"}, "notes_on_the_results": {"notes": ["The gap with spin–orbit coupling is HSE06's, less the 0.28 eV that the coupling takes from the gap in r²SCAN+U+rVV10 on this structure.", "The remaining notes are on the crystal's structure and ground state.", "The spins lie 7.2 Å or more apart and hardly couple, so they would be paramagnetic at all but the lowest temperatures."]}, "run_times": {"this_property": ["HSE06 single point with band energies (20 atoms, 18 k-points, bands at 6 k-points, spin-polarised): 60 s on 32 vCPUs (Intel Xeon)."]}}